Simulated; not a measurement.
{"property": "binding of a point defect to a dislocation", "host": "BAs", "host_structure": "zinc-blende", "dislocation": "90° Shockley partial", "burgers_vector": "1/6⟨112⟩, 1.95 Å long", "line": "⟨110⟩", "glide_plane": "{111}", "core": "B core", "form": "glide set, with the double-period reconstruction", "defect": "Ge in place of As", "series": ["Substitutes for As, and its vacancy, at the 90° Shockley partial (B core; double period) in BAs, by defect", "Ge in place of As at the dislocations of BAs, by dislocation"], "definition": "The defect's energy in the perfect crystal less that at its best place found at the core, each over the same cell without it, so that a positive value means attraction. The defect is defined by the atoms added and removed, and may take any shape. The main value has the Fermi level at the middle of each method's own gap, and on each side the charge that HSE06 makes stable there, among those found. The cores' own bands keep their filling.", "cell": "A periodic cell of 576 atoms, 13.5 Å long along the line, has two straight dislocations of opposite sign, joined by a ribbon of intrinsic stacking fault. Each lies 17 Å from the nearest other, and the cell was strained to cancel its mean stress, except along the line. The two cores are chemically unlike, and can carry opposite charges, which shifts each one's electrostatic potential. One dislocation takes the defect.", "method": "Plane-wave PAW DFT in our DFT code, at 0 K, with no vibrations or spin–orbit coupling. Every run has a cutoff of 330 eV (the middle of its fade, and below the program's default for many elements), with our DFT code's larger frozen core for As, and Gaussian smearing of 0.01 eV. r²SCAN relaxed the structures, at its own lattice. The values in HSE06 and a dielectric-dependent r²SCAN hybrid (10.7% exact exchange, which is 1/ε∞ in r²SCAN) are single points on those. Each supercell's energy follows our DFT code's search for lower electronic states, magnetic ones included. The reference is a perfect supercell of 576 atoms with the same length along the line. Forces are under 0.02 eV/Å, at the k-point (¼, ¼, ¼). Charged cells have Kumagai and Oba's correction, with r²SCAN's static permittivity (a mean of 9.4), and the two cells are aligned by the potential at the atoms farthest from the cores. A charge counts only where our own test finds its carriers bound to the defect, and not spread through the cell or along a core. A carrier that only a hybrid's own relaxation would trap is missed.", "search": "At the core the learned potential PET-MAD made 65 relaxations, from unlike sites and from random leaps. At each charge of the main search another learned potential relaxed 45 starts. DFT relaxed 23 structures: the lowest of those and some sites picked for their strain or bonding, and at other charges its own lowest and some with a bond opened. The perfect crystal was searched likewise, with 3 in DFT.", "known_errors": "This kind of calculation missed its small check against measurements. In Si, r²SCAN binds neutral O 44% and neutral B 90% more strongly than measured, and neutral Au 53% more weakly, though measurements average over sites. A weaker check of sites, mostly against images of nitride alloys, passed with 9 of 10: in eight cases in GaN, AlN and diamond (four from one experiment) r²SCAN puts the solute on the observed side of the core, as its size alone would, and in GaN it picks the dislocation that gathers more Al, but not the one that gathers more Mg. Binding energies in other hosts, and the charge levels, are unchecked. In 15 repeats, a cell with 1.8 times the atoms changed r²SCAN's binding by 0.025 eV (3%) on average, and by up to 0.08 eV (20%) for a charged dopant in GaAs. In 5, a longer line changed it by 0.016 eV (1%) on average. In 29 random cases, two searches from different seeds, one twice as wide and neither with exchanges of atoms, gave main values within 0.05 eV in 25. For a vacancy and an interstitial in SiC they differed by 0.6 and 0.7 eV (19 and 66%). In 6 cases the energy at some charge differed by over 0.1 eV, so the other charges and the levels are less sure. On 67 bindings in 14 semiconductors, r²SCAN in VASP differed by 0.024 eV (2%) on average, and at most by 0.18 eV (43%), for Cu in InP. That leaves out five in which VASP ended in another spin state, and those in which it gave no value. In 58 tests of r²SCAN, PBEsol and RPBE on small cells, these settings gave forces within 0.5% of those at 600 eV with the default cores.", "doubts": ["A charged defect's binding here includes the electrostatic potential of a charged line, which depends on the distance to the other core, and in a real crystal on its screening.", "Some of these results are doubtful; see the notes after them."], "charge": {"at_the_core": -1, "in_the_perfect_crystal": -1}, "binding_energy_eV": {"r²SCAN": -0.1, "HSE06": -0.1, "dielectric-dependent r²SCAN hybrid": -0.11}, "agreement": "All find repulsion. They span 0.01 eV, or 10% of their mean size.", "by_charge": {"+3": {"r²SCAN at the core": "leaves holes in a band", "r²SCAN in the perfect crystal": "not calculated"}, "+1": {"r²SCAN at the core": "4 B at 2.08–2.16 Å, 0.0 μB, but not stable while the clean core is neutral, so the core itself may hold these carriers", "r²SCAN in the perfect crystal": "leaves holes in a band"}, "0": {"r²SCAN at the core": "4 B at 2.07–2.17 Å, 1.0 μB", "r²SCAN in the perfect crystal": "leaves holes in a band"}, "−1": {"r²SCAN at the core": "4 B at 2.08–2.19 Å, 0.0 μB", "r²SCAN in the perfect crystal": "4 B at 2.07 Å, 0.0 μB", "binding_eV": {"r²SCAN": -0.1, "HSE06": -0.1}}}, "charge_levels": {"about": "Transitions between the charges that count, in eV above the perfect crystal's valence edge, so with no shallow, hydrogen-like ones. HSE06 has only the charges that r²SCAN makes stable in or near its gap, at the core or in the crystal. The core's are given only within the window in which the clean core stays neutral, as judged by the clean array's bands and by opening a bond to trap two carriers.", "r²SCAN": {"crystal's_gap": 1.4, "in_the_perfect_crystal": "none found", "window": [0.11, 0.54], "at_the_core": {"0/−1": 0.17}, "binding_eV_with_the_Fermi_level_at_the_window's_ends": [-0.04, -0.1]}, "HSE06": {"crystal's_gap": 1.84, "in_the_perfect_crystal": "none found", "window": [0.13, 0.98], "at_the_core": {"0/−1": 0.26}, "binding_eV_with_the_Fermi_level_at_the_window's_ends": [0.04, -0.1]}}, "by_place": {"about": "r²SCAN's binding at each unlike place that it relaxed, with the charge −1 there and in the perfect crystal.", "columns": ["x from the core's middle (Å)", "y", "the clean site's volume (% over the crystal's)", "nearest atoms", "binding (eV)"], "rows": [[9.7, 7.6, 0.3, "4 B at 2.07–2.08 Å", 0.02, "between the dislocations"], [-2.0, -3.4, 8.6, "4 B at 2.08–2.19 Å", -0.1], [1.0, -3.4, 6.4, "4 B at 2.05–2.18 Å", -0.13], [1.0, -3.4, 6.4, "4 B at 2.08–2.15 Å", -0.14], [2.0, 4.9, -4.8, "4 B at 2.01–2.06 Å", -0.43], [0.6, -0.6, 5.2, "4 B at 2.05–2.18 Å", -0.62]]}, "structures_in_r²SCAN": {"about": "Of the main states. Atoms are given in Å from the guest, with z along the line, and at the core y normal to {111}. The crystal's nearest neighbours are 2.07 Å apart. A Löwdin charge depends on its basis, and suits only a comparison of the two places.", "clean_core": {"period_ang": 6.77, "in_6.77_ang_of_line": {"rings_of_3_4_5_or_7_atoms": {"5": 4, "7": 8}, "atoms_without_their_four_usual_neighbours": {"B bonded to 3 As and 1 B": 4}}, "shortest_and_longest_bonds_ang": {"B–As": [2.0, 2.22], "B–B": [1.79, 1.79]}, "least_and_greatest_bond_angle_deg": [91, 134]}, "at_the_core": {"ang_from_the_core's_middle": 3.9, "side": "away from the extra half-plane (stretched)", "clean_site's_Voronoi_volume_percent_over_the_crystal's": 8.6, "clean_site's_neighbours": {"B": 4}, "electron's_potential_energy_at_the_clean_site_over_the_far_atoms'_eV": 0.24, "nearest_atoms": "4 B at 2.08–2.19 Å", "ang_off_its_site": 0.01, "host_atoms_that_moved_over_0.3_bonds": 0, "Lowdin_charge_e": 0.38, "moment_added_to_the_cell_muB": 0.0, "charge_correction_eV": 0.09, "atoms": ["Ge 0.00 0.00 0.00", "B -1.10 0.60 -1.66", "B -1.14 0.60 1.68", "B 0.01 -2.14 0.01", "B 2.08 0.67 -0.10", "As -1.27 2.69 -1.53", "As -0.12 -0.11 3.37", "As -0.12 -0.10 -3.38", "As 2.99 -0.03 1.63", "As 0.98 -2.87 -1.69", "As 0.98 -2.88 1.68", "As -3.05 -0.13 -1.68", "As -1.96 -2.89 0.01", "As 3.00 -0.03 -1.79", "As -3.07 -0.15 1.70", "As -1.50 2.68 1.78", "B -0.38 3.53 0.30"]}, "in_the_perfect_crystal": {"nearest_atoms": "4 B at 2.07 Å", "ang_off_its_site": 0.0, "host_atoms_that_moved_over_0.3_bonds": 0, "Lowdin_charge_e": 0.41, "moment_added_to_the_cell_muB": 0.0, "charge_correction_eV": 0.09, "atoms": ["Ge 0.00 0.00 0.00", "B -0.98 0.69 -1.69", "B -0.98 0.69 1.69", "B 1.96 0.69 0.00", "B 0.00 -2.07 0.00", "As -0.01 0.01 3.38", "As -0.01 0.01 -3.38", "As -1.94 -2.76 0.00", "As -2.92 0.01 1.70", "As 1.96 2.75 0.00", "As -2.92 0.01 -1.70", "As -0.98 2.75 -1.70", "As -0.98 2.75 1.70", "As 2.93 0.01 1.68", "As 0.97 -2.76 1.68", "As 2.93 0.01 -1.68", "As 0.97 -2.76 -1.68"]}}, "notes_on_the_results": {"doubts": ["The defect is hardly bound or is repelled, so the value is only that of the best place tried, 4 Å from the core's middle, and would tend to zero farther out.", "In r²SCAN the clean cell would itself take up charge at that Fermi level, so the neutral line isn't the true reference there."]}, "run_times": ["r²SCAN relaxation of the host alone in the dipole's cell, with a search for lower electronic states, in our DFT code (576 atoms): 20 s on one H100.", "a search of a defect's sites and shapes, with the learned potential PET-MAD, 2 runs (576 atoms): 228 to 386 s each on 16 vCPUs (AMD EPYC).", "r²SCAN relaxation of the defect in the dipole's cell, with a search for lower electronic states, in our DFT code, 23 runs (576 atoms): 20 to 51 s each on one H100.", "relaxations with a learned potential, and not DFT, 7 runs (576 atoms): 3 to 8 s each on one shared H100.", "HSE06 single point of the defect in the dipole's cell, with a search for lower electronic states, in our DFT code, 3 runs (576 atoms): 35 to 45 s each on one H100.", "HSE06 single point of the host alone in the dipole's cell, with a search for lower electronic states, in our DFT code (576 atoms): 34 s on one H100.", "r²SCAN relaxation of carriers that the clean core traps, in the dipole's cell, with a search for lower electronic states, in our DFT code, 2 runs (576 atoms): 23 to 40 s each on one H100.", "dielectric-dependent r²SCAN hybrid single point of the defect in the dipole's cell, with a search for lower electronic states, in our DFT code (576 atoms): 44 s on one H100.", "dielectric-dependent r²SCAN hybrid single point of the host alone in the dipole's cell, with a search for lower electronic states, in our DFT code (576 atoms): 42 s on one H100.", "r²SCAN relaxation of the host alone in the perfect supercell, with a search for lower electronic states, in our DFT code (576 atoms): 20 s on one H100.", "r²SCAN relaxation of the defect in the perfect supercell, with a search for lower electronic states, in our DFT code, 3 runs (576 atoms): 22 to 51 s each on one H100.", "HSE06 single point of the defect in the perfect supercell, with a search for lower electronic states, in our DFT code (576 atoms): 41 s on one H100.", "HSE06 single point of the host alone in the perfect supercell, with a search for lower electronic states, in our DFT code (576 atoms): 38 s on one H100.", "dielectric-dependent r²SCAN hybrid single point of the defect in the perfect supercell, with a search for lower electronic states, in our DFT code (576 atoms): 53 s on one H100.", "dielectric-dependent r²SCAN hybrid single point of the host alone in the perfect supercell, with a search for lower electronic states, in our DFT code (576 atoms): 47 s on one H100."]}